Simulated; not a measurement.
{"formula": "Eu2H3Br", "space_group": "P-3m1", "property": "refractive index and optical absorption", "method": {"name": "r²SCAN by independent particles, moved to HSE06's gap, without excitons, local fields, phonons or spin–orbit coupling", "program": "dft", "known_error": "We have no test on magnets, and in our tests on 54 other crystals with direct gaps over 1.2 eV, it missed the refractive index measured below the gap by 3% on average."}, "notes": ["The onsets share the error of HSE06's gap. In our tests on three rock-salt chalcogenides of divalent europium, HSE06's gap was 1 to 1.5 eV narrower than the measured one, and we have no test on its other compounds.", "The remaining notes are on the crystal's structure and ground state.", "r²SCAN can make the volume of a compound of divalent Eu 5% too small.", "r²SCAN puts europium's filled 4f states too high, so the real gap may be much wider than r²SCAN's.", "r²SCAN can choose the wrong magnetic order, or give one to a crystal that really has none."], "caution": "Some of these results are doubtful; see the notes after them.", "structure": {"cell": {"a": 4.06, "c": 7.079}, "sites": [["Eu", "2d", "1/3", "2/3", 0.1902], ["H", "1a", 0, 0, 0], ["H", "2d", "1/3", "2/3", 0.8522], ["Br", "1b", 0, 0, 0.5]], "relaxed_in": "r²SCAN", "starting_structure": "a calculated one from the Materials Project"}, "values": {"refractive_index_at_long_wavelengths": 2.37, "electronic_permittivity": 5.6, "refractive_index_at_589_nm": 2.69, "refractive_index_at_589_nm_by_polarisation": {"across c": 2.75, "along c": 2.58}, "birefringence_at_long_wavelengths": 0.177, "birefringence_at_589_nm": 0.171, "abbe_number": null, "onset_of_direct_absorption_at_1_per_μm_eV": 1.7, "onset_above_band_gap_eV": 0.31, "onset_of_direct_absorption_at_10_per_μm_eV": 2.23, "direct_absorption_at_589_nm_per_μm": 7.8, "efficiency_of_an_ideal_solar_cell_0.5_μm_thick_by_direct_absorption_percent": 22.2}, "ground_state": {"method": "r²SCAN", "program": "dft", "energy_above_hull_meV_per_atom": 0, "magnetic_order": "ferromagnetic", "kind_of_order_is_decided_in_this_method": false}, "notes_on_the_results": {"notes": ["Every transition is moved up by 1.17 eV, which makes the least direct gap 1.70 eV, as in HSE06. The band gap in HSE06 is 1.39 eV, and without phonons nothing is absorbed between the two.", "The transition across r²SCAN's least direct gap, at A, is allowed: its Kane energy 2|p|²/m is 3.84 eV, as a mean over polarisations (5.8 across c and 0.00 along c). That is summed over the 2 transitions within about 0.03 eV of the lowest.", "Some polarisation reaches 1 per μm at 1.70 eV, and at 2.15 eV all of them do, a spread of 0.45 eV. By axis, it is first reached at 1.70 eV across c and 2.15 eV along c.", "Up to 9 eV, the mean ε₂, smoothed, has peaks of 5.1 at 3.0 eV and 5.9 at 7.8 eV.", "Light of 589 nm lies above the direct gap, so the index there is the real part of a complex one, which we haven't tested and which can change fast with the wavelength. The mean index doesn't rise from 656 nm to 486, where it is 2.76 and 2.69, so it has no Abbe number.", "Sunlight (AM1.5G) offers 33.2 mA/cm² above the band gap of 1.39 eV, of which a film 500 nm thick on a mirror, with no reflection at its front, absorbs 22.3 by direct transitions. With only the radiative loss of a perfect absorber with that gap, a film's efficiency would be 22.2%. With so indirect a gap a real film also absorbs with a phonon's help, as silicon does, and could be far more efficient. That is as uncertain as the absorption near the edge.", "The shift exceeds the gap that it corrects, so the strength of the absorption near the edge is uncertain. Where that absorption is strong, the index is uncertain too, even at long wavelengths. In a magnet one shift for all transitions is crude, and those within an ion's own shell, which colour many such crystals, are missing. r²SCAN misplaces the f levels of Eu, so the transitions from or to them are unreliable.", "The remaining notes are on the crystal's structure and ground state.", "The magnetic order is undecided, since the lowest states are too close to rank with confidence.", "The gap depends on the order: in r²SCAN and on the same k-points, another state, with opposed spins and no net moment, has a gap that is 0.27 eV wider."]}, "run_times": {"this_property": ["HSE06 single point with band energies (6 atoms, 75 k-points, bands at 4 k-points, spin-polarised): 16 s on 16 vCPUs (AMD EPYC).", "r²SCAN single point with independent-particle optics, 2 runs (6 atoms, 450 k-points, spin-polarised): 32 s (1 k-point for the optics, 33 empty bands) and 3.1 min (46 empty bands) on 4 vCPUs (AMD EPYC).", "Together these used 19 vCPU-minutes."]}}